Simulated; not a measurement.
{"series": "NH2NH* → NHNH* + H*, on the clean faces of conductors", "what_changes": "the face", "about": "These values are gathered from the members' own records, and the series may have further members that aren't given here. A pair of members is compared in the methods that have both. The methods disagree on it if two put it in opposite orders, each by more than any stated margin, and it's otherwise too close to tell if one is within that margin. Signs are counted likewise. A percentage is null where the mean size is within the margin. Agreement between methods doesn't show that they're right.", "quantities": [{"quantity": "the reaction's energy, in eV", "methods_and_checks": ["Plane-wave PAW DFT. rev-vdW-DF2 made the structures and vibrations, from starts that learned potentials proposed, and r²SCAN+rVV10, optB88-vdW and RPBE are single points on those structures. optB88-vdW is close kin to rev-vdW-DF2, so their agreement shows little, and RPBE has no dispersion, so it binds large fragments too weakly. A star marks what is adsorbed. Each fragment is alone in its cell on a clean face, where a film that grows is crowded and rough. Energies are electronic, with no zero-point energy unless they say so. Against 9 binding energies of H, O and small molecules on Ru, Rh and Ir, derived from measurements, the mean absolute error was 0.33 eV (29% of the mean size) in rev-vdW-DF2, 0.49 (43%) in r²SCAN+rVV10, 0.33 (29%) in optB88-vdW and 0.29 (25%) in RPBE. In rev-vdW-DF2, all of them were too strong. RPBE's error is mostly that of NH₃ and two alkanes, which it binds too weakly or not at all. In rev-vdW-DF2, 7 differences between them of over 0.2 eV (0.61 on average) were 25% off, and 100% had the right sign. So rev-vdW-DF2 missed our pass mark (0.2 eV and 25%, with differences under 50% off and 85% right in sign). Trends between faces are barely tested. No measured case had a halogen, a precursor or a large ligand, or was on Mo or a compound."], "members": [{"member": "Cu(111)", "rev-vdW-DF2": 0.73, "r²SCAN+rVV10": 0.66, "optB88-vdW": 0.77, "RPBE": 0.76}, {"member": "HfN(100)", "rev-vdW-DF2": -0.29, "r²SCAN+rVV10": -0.49, "optB88-vdW": -0.43, "RPBE": -0.38}, {"member": "Ir(100)", "rev-vdW-DF2": -0.85, "r²SCAN+rVV10": -0.95, "optB88-vdW": -0.79, "RPBE": -0.74}, {"member": "Ir(111)", "rev-vdW-DF2": 0.25, "r²SCAN+rVV10": 0.28, "optB88-vdW": 0.23, "RPBE": 0.18}, {"member": "Ir(211)", "rev-vdW-DF2": -0.61, "r²SCAN+rVV10": -0.63, "optB88-vdW": -0.6, "RPBE": -0.76}, {"member": "Mo(110)", "rev-vdW-DF2": -0.79, "r²SCAN+rVV10": -0.88, "optB88-vdW": -0.76, "RPBE": -0.65}, {"member": "Mo(111)", "rev-vdW-DF2": -0.18, "r²SCAN+rVV10": -0.23, "optB88-vdW": -0.17, "RPBE": -0.16}, {"member": "Mo(321)", "rev-vdW-DF2": -0.76, "r²SCAN+rVV10": -0.84, "optB88-vdW": -0.76, "RPBE": -0.65}, {"member": "Ni(111)", "rev-vdW-DF2": 0.12, "r²SCAN+rVV10": 0.14, "optB88-vdW": 0.19, "RPBE": 0.26}, {"member": "Pt(111)", "rev-vdW-DF2": 0.38, "r²SCAN+rVV10": 0.35, "optB88-vdW": 0.43, "RPBE": 0.39}, {"member": "Rh(100)", "rev-vdW-DF2": -0.76, "r²SCAN+rVV10": -0.84, "optB88-vdW": -0.71, "RPBE": -0.63}, {"member": "Rh(111)", "rev-vdW-DF2": 0.27, "r²SCAN+rVV10": 0.26, "optB88-vdW": 0.3, "RPBE": 0.29}, {"member": "Rh(211)", "rev-vdW-DF2": -0.28, "r²SCAN+rVV10": -0.41, "optB88-vdW": -0.2, "RPBE": 0.01}, {"member": "Ru(0001)", "rev-vdW-DF2": -0.03, "r²SCAN+rVV10": -0.07, "optB88-vdW": 0.04, "RPBE": 0.05}, {"member": "Ru(10-11)", "rev-vdW-DF2": -0.69, "r²SCAN+rVV10": -0.74, "optB88-vdW": -0.64, "RPBE": -0.54}, {"member": "Ru(10-15)", "rev-vdW-DF2": -0.52, "r²SCAN+rVV10": -0.61, "optB88-vdW": -0.48, "RPBE": -0.3}, {"member": "TiN(100)", "rev-vdW-DF2": 0.51, "r²SCAN+rVV10": 0.44, "optB88-vdW": 0.43, "RPBE": 0.51}, {"member": "W(110)", "rev-vdW-DF2": -0.81, "r²SCAN+rVV10": -0.98, "optB88-vdW": -0.77, "RPBE": -0.71}, {"member": "β-Mo₂N(001)", "rev-vdW-DF2": -0.75, "r²SCAN+rVV10": -0.69, "optB88-vdW": -0.68, "RPBE": -0.58}, {"member": "ε-TaN(10-11)", "rev-vdW-DF2": -1.62, "r²SCAN+rVV10": -1.73, "optB88-vdW": -1.63, "RPBE": -1.5}], "agreement": {"margin": 0.05, "all methods but RPBE": {"on_each_member's_sign": {"agree": 19, "disagree": 0, "too_close_to_tell": 1}, "on_each_pair's_order": {"agree": 169, "disagree": 0, "too_close_to_tell": 21}}, "all methods": {"on_each_member's_sign": {"agree": 18, "disagree": 0, "too_close_to_tell": 2}, "on_each_pair's_order": {"agree": 161, "disagree": 8, "too_close_to_tell": 21}}, "r²SCAN+rVV10 against rev-vdW-DF2": {"on_each_member's_sign": {"agree": 19, "disagree": 0, "too_close_to_tell": 1}, "on_each_pair's_order": {"agree": 176, "disagree": 0, "too_close_to_tell": 14}, "mean_difference": -0.064, "mean_absolute_difference_as_percent_of_the_mean_size": 13.4, "mean_absolute_difference_in_changes_between_members_as_percent_of_their_mean_size": 10.9}, "optB88-vdW against rev-vdW-DF2": {"on_each_member's_sign": {"agree": 19, "disagree": 0, "too_close_to_tell": 1}, "on_each_pair's_order": {"agree": 170, "disagree": 0, "too_close_to_tell": 20}, "mean_difference": 0.0225, "mean_absolute_difference_as_percent_of_the_mean_size": 8.5, "mean_absolute_difference_in_changes_between_members_as_percent_of_their_mean_size": 8.3}, "RPBE against rev-vdW-DF2": {"on_each_member's_sign": {"agree": 18, "disagree": 0, "too_close_to_tell": 2}, "on_each_pair's_order": {"agree": 165, "disagree": 8, "too_close_to_tell": 17}, "mean_difference": 0.0765, "mean_absolute_difference_as_percent_of_the_mean_size": 19.2, "mean_absolute_difference_in_changes_between_members_as_percent_of_their_mean_size": 18.1}}}, {"quantity": "the barrier, as the rise from the reactants to the highest of them, the top and the products, in eV", "methods_and_checks": ["Plane-wave PAW DFT. rev-vdW-DF2 made the structures and vibrations, from starts that learned potentials proposed, and r²SCAN+rVV10, optB88-vdW and RPBE are single points on those structures. optB88-vdW is close kin to rev-vdW-DF2, so their agreement shows little, and RPBE has no dispersion, so it binds large fragments too weakly. A star marks what is adsorbed. Each fragment is alone in its cell on a clean face, where a film that grows is crowded and rough. Energies are electronic, with no zero-point energy unless they say so. Against 15 barriers of small molecules on Ru, Rh, Ir and NiAl, derived from measurements (three are those of functionals that match molecular beams, one of them RPBE), the mean absolute error was 0.41 eV (46% of the mean size) in rev-vdW-DF2, 0.50 (55%) in r²SCAN+rVV10, 0.35 (39%) in optB88-vdW and 0.16 (18%) in RPBE. On average rev-vdW-DF2 put the 7 from the gas 0.56 eV (77%) too low, the 5 splittings on the surface 0.29 eV (31%) too low and the 3 recombinations 0.28 eV (22%) too high. In rev-vdW-DF2, 29 differences between them of over 0.2 eV (0.87 on average) were 58% off, and 86% had the right sign. So rev-vdW-DF2 missed our pass mark (0.2 eV and 25%, with differences under 50% off and 85% right in sign). RPBE met it. Trends between faces are barely tested. No measured case had a halogen, a precursor or a large ligand, or was on Mo or a silicide."], "members": [{"member": "Cu(111)", "rev-vdW-DF2": 1.51, "r²SCAN+rVV10": 1.62, "optB88-vdW": 1.53, "RPBE": 1.47}, {"member": "HfN(100)", "rev-vdW-DF2": 1.02, "r²SCAN+rVV10": 1.08, "optB88-vdW": 0.99, "RPBE": 1.09}, {"member": "Ir(100)", "rev-vdW-DF2": 0.7, "r²SCAN+rVV10": 0.71, "optB88-vdW": 0.76, "RPBE": 0.8}, {"member": "Ir(111)", "rev-vdW-DF2": 1.05, "r²SCAN+rVV10": 1.14, "optB88-vdW": 1.08, "RPBE": 1.09}, {"member": "Ir(211)", "rev-vdW-DF2": 0.73, "r²SCAN+rVV10": 0.8, "optB88-vdW": 0.77, "RPBE": 0.7}, {"member": "Mo(110)", "rev-vdW-DF2": 0.97, "r²SCAN+rVV10": 1.0, "optB88-vdW": 1.02, "RPBE": 1.1}, {"member": "Mo(111)", "rev-vdW-DF2": 0.81, "r²SCAN+rVV10": 0.88, "optB88-vdW": 0.88, "RPBE": 0.89}, {"member": "Mo(321)", "rev-vdW-DF2": 0.8, "r²SCAN+rVV10": 0.83, "optB88-vdW": 0.88, "RPBE": 0.94}, {"member": "Ni(111)", "rev-vdW-DF2": 1.26, "r²SCAN+rVV10": 1.46, "optB88-vdW": 1.32, "RPBE": 1.36}, {"member": "Pt(111)", "rev-vdW-DF2": 0.96, "r²SCAN+rVV10": 1.01, "optB88-vdW": 1.0, "RPBE": 1.01}, {"member": "Rh(100)", "rev-vdW-DF2": 0.62, "r²SCAN+rVV10": 0.62, "optB88-vdW": 0.68, "RPBE": 0.73}, {"member": "Rh(111)", "rev-vdW-DF2": 1.06, "r²SCAN+rVV10": 1.15, "optB88-vdW": 1.1, "RPBE": 1.11}, {"member": "Rh(211)", "rev-vdW-DF2": 0.96, "r²SCAN+rVV10": 0.97, "optB88-vdW": 1.04, "RPBE": 1.18}, {"member": "Ru(0001)", "rev-vdW-DF2": 1.23, "r²SCAN+rVV10": 1.34, "optB88-vdW": 1.27, "RPBE": 1.29}, {"member": "Ru(10-11)", "rev-vdW-DF2": 0.77, "r²SCAN+rVV10": 0.8, "optB88-vdW": 0.82, "RPBE": 0.91}, {"member": "Ru(10-15)", "rev-vdW-DF2": 0.8, "r²SCAN+rVV10": 0.81, "optB88-vdW": 0.87, "RPBE": 1.02}, {"member": "TiN(100)", "rev-vdW-DF2": 1.06, "r²SCAN+rVV10": 1.13, "optB88-vdW": 1.13, "RPBE": 1.18}, {"member": "W(110)", "rev-vdW-DF2": 1.02, "r²SCAN+rVV10": 1.08, "optB88-vdW": 1.08, "RPBE": 1.08}, {"member": "β-Mo₂N(001)", "rev-vdW-DF2": 0.77, "r²SCAN+rVV10": 0.86, "optB88-vdW": 0.8, "RPBE": 0.88}, {"member": "ε-TaN(10-11)", "rev-vdW-DF2": 0.5, "r²SCAN+rVV10": 0.53, "optB88-vdW": 0.56, "RPBE": 0.56}], "agreement": {"margin": 0.05, "all methods but RPBE": {"on_each_member's_sign": {"agree": 20, "disagree": 0}, "on_each_pair's_order": {"agree": 154, "disagree": 0, "too_close_to_tell": 36}}, "all methods": {"on_each_member's_sign": {"agree": 20, "disagree": 0}, "on_each_pair's_order": {"agree": 148, "disagree": 6, "too_close_to_tell": 36}}, "r²SCAN+rVV10 against rev-vdW-DF2": {"on_each_member's_sign": {"agree": 20, "disagree": 0}, "on_each_pair's_order": {"agree": 159, "disagree": 0, "too_close_to_tell": 31}, "mean_difference": 0.061, "mean_absolute_difference_as_percent_of_the_mean_size": 6.6, "mean_absolute_difference_in_changes_between_members_as_percent_of_their_mean_size": 19.1}, "optB88-vdW against rev-vdW-DF2": {"on_each_member's_sign": {"agree": 20, "disagree": 0}, "on_each_pair's_order": {"agree": 156, "disagree": 0, "too_close_to_tell": 34}, "mean_difference": 0.049, "mean_absolute_difference_as_percent_of_the_mean_size": 5.6, "mean_absolute_difference_in_changes_between_members_as_percent_of_their_mean_size": 9.8}, "RPBE against rev-vdW-DF2": {"on_each_member's_sign": {"agree": 20, "disagree": 0}, "on_each_pair's_order": {"agree": 152, "disagree": 4, "too_close_to_tell": 34}, "mean_difference": 0.0895, "mean_absolute_difference_as_percent_of_the_mean_size": 10.4, "mean_absolute_difference_in_changes_between_members_as_percent_of_their_mean_size": 27.4}}}]}